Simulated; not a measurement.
{"formula": "Ta4NiPt", "space_group": "P4/mcc", "property": "electric field gradients and quadrupole couplings", "method": {"name": "r²SCAN", "program": "our DFT code", "known_error": "These runs use's own PAW data, which differ from the ground state's."}, "notes": ["The gradients are for atoms at rest. Vzz is the tensor's principal value of largest size. A coupling is the size of eQVzz/h, for the isotope's tabulated quadrupole moment Q (Stone, IAEA, INDC(NDS)-0833, 2021).", "Spin–orbit coupling is left out, which can move the gradients at and beside Ta and Pt. In our tests it moved some heavy elements' by next to nothing, and Bi's in Bi₂Se₃ by over half.", "We haven't compared a gradient at Pt with measurement, so the known error doesn't cover it."], "caution": "Some of these results are doubtful; see the notes after them.", "values": {"sites": {"Ta": {"Vzz_1e21_V_per_m2": -7.31, "asymmetry": 0.86, "isotope": "181Ta", "quadrupole_coupling_size_MHz": 560, "highest_NQR_line_MHz": 110}, "Ni": {"Vzz_1e21_V_per_m2": 6.62, "asymmetry": 0.0, "isotope": "61Ni", "quadrupole_coupling_size_MHz": 25.9, "highest_NQR_line_MHz": 13.0}, "Pt": {"Vzz_1e21_V_per_m2": -12.6, "asymmetry": 0.0, "Vzz_axis": "along c (towards a neighbouring Pt)"}}}, "structure": {"cell": {"a": 6.282, "c": 5.028}, "sites": [["Ta", "8m", 0.1485, 0.3346, 0], ["Ni", "2a", 0, 0, 0.25], ["Pt", "2c", 0.5, 0.5, 0.25]], "relaxed_in": "r²SCAN", "starting_structure": "a calculated one from the Alexandria database"}, "ground_state": {"method": "r²SCAN", "program": "our DFT code", "energy_above_hull_meV_per_atom": 58, "magnetic_order": "none"}, "notes_on_the_results": {"notes": ["By Löwdin's projections in our DFT code, Pt's d orbitals hold 8.72 electrons, and dxy + dx²−y² − (dxz + dyz)/2 − dz² is +0.05, with z along the axis of Vzz. These counts move charge from anions to cations, so they compare only between sites with like neighbours, and to about 0.03 electron. A positive imbalance makes Vzz more positive, but uneven p orbitals, which aren't counted, often outweigh it.", "The gradient at Pt is what is left of large parts that cancel.", "The gradient at Ni is less sure than the known error says. In our repeats of gradients over 0.3 × 10²¹ V/m² that passed our other checks, our DFT code's and VASP's sizes differed by over a quarter at 17 of 48 sites of Ni, against 4% of the sites of most other elements.", "At Ta and Ni, a coarser mesh of k-points may change the gradient by up to a quarter, or by 0.04 × 10²¹ V/m² where it is small.", "Where the asymmetry is near 1, Vzz's sign and axis say little."]}, "run_times": {"this_property": ["Our DFT code, r²SCAN single point with electric field gradients (12 atoms, 882 k-points): 5.5 min on 4 vCPUs (Intel Xeon).", "Our DFT code, r²SCAN single point with electric field gradients on a coarser k-mesh as a check (12 atoms, 432 k-points): 82 s on 4 vCPUs (Intel Xeon).", "Our DFT code, r²SCAN single point (12 atoms, 432 k-points): 47 s on 4 vCPUs (Intel Xeon).", "Together these used 31 vCPU-minutes."]}}